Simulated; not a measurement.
{"formula": "TiNi", "space_group": "Cmcm", "property": "dilute substitutional solute", "of": {"solute": "Ir"}, "method": {"name": "r²SCAN supercell, relaxed in a fixed cell and corrected for its strain", "program": "dft", "known_error": "In pure non-magnetic metals, plain r²SCAN missed 22 measured heats of solution by 0.13 eV on average and up to 0.5, 32 changes of volume by 0.6 Å³ and up to 3.8, with transition metals' the worst, and 18 bindings with a vacancy by 0.07 eV and up to 0.2, and all three heats at saturation were 0.3 to 0.7 eV too high; no compound was checked."}, "notes": ["One atom of Ir took the place of one of Ni or Ti in a supercell of 48 atoms that repeats every 9.3 Å, and the atoms were relaxed in the fixed cell. Each of two unlike sites was calculated."], "structure": {"cell": {"a": 2.903, "b": 9.371, "c": 3.976}, "sites": [["Ti", "4c", 0, 0.1422, 0.25], ["Ni", "4c", 0, 0.4147, 0.25]], "relaxed_in": "r²SCAN", "starting_structure": "a measured one from the Crystallography Open Database"}, "values": {"replaces": "Ni", "heat_of_solution_from_its_element_eV": -1.74, "chemical_potential_of_the_replaced_atom_for_that_heat_from_its_element_eV": -0.76, "heat_of_solution_at_saturation_eV": 0.29, "change_of_volume_Å3_per_solute_atom": 4.6}, "ground_state": {"method": "r²SCAN", "program": "dft", "energy_above_hull_meV_per_atom": 0, "magnetic_order": "none"}, "notes_on_the_results": {"notes": ["Its heat of solution on Ni is −1.74 eV, counted from fcc Ir (space group Fm-3m), so dissolving it gives off heat. That is for the growth of the host that favours the solute most, with a chemical potential, counted from the element at 0 K, of −0.76 eV for Ni, in equilibrium with solid Ti₂Ni from the Materials Project. The heat would be −0.15 eV on Ti, in the growth that favours each. So those differences needn't be site preferences. The Ir prefers the site of Ni to that of Ti by 1.83 eV where the host is grown poorest in Ni, and the site of Ni to that of Ti by 1.37 eV where it is poorest in Ti. At saturation the heat on Ni is 0.29 eV, with chemical potentials, counted from the elements at 0 K, of −1.80 eV for Ir and −0.53 eV for Ni, in equilibrium with solid Ti₂Ir (structure by analogy) and solid TiNi₃ from the Materials Project. That heat depends on how stable solid Ti₂Ir really is, for which only a predicted structure was used. The higher the heat at saturation, the less dissolves.", "With the Ir on Ni, relaxing moves the nearest atoms: 7 Ti by 0.04 Å outwards on average; 4 Ni by 0.02 Å outwards on average. The Ir ends 0.06 Å off the site, and as nearest neighbours has 7 Ti at 2.53 to 2.66 Å and 4 Ni at 2.66 to 2.89 Å. By the cell's stress and the host's bulk modulus, each atom of Ir would swell the crystal by 4.6 Å³, or 34% of a mean atom's volume. For the fixed cell's strain, 0.01 eV has been taken off its energy there. The Ir has next to no moment.", "On Ti the Ir would change the volume by −3.6 Å³, and has 7 Ni at 2.53 to 2.68 Å and 6 Ti at 2.77 to 3.01 Å.", "No site between the atoms was calculated. Each cell was relaxed again after the Ir had been pushed 0.3 Å off its place, so that no symmetry could hold it. That gained no more than 0.02 eV. A lower form may still have been missed. Zero-point motion and the entropy of vibrations are left out.", "The remaining notes are on the crystal's structure and ground state.", "The crystal's relaxation began in space group P2_1/m with 4 atoms in the primitive cell, and ended within 0.03 Å of the higher symmetry of space group Cmcm."]}, "run_times": {"this_property": ["Choice of a supercell: 3 s on 16 vCPUs (AMD EPYC).", "r²SCAN single point, 3 runs (4 atoms, 2,592 k-points): 35 to 42 s each on 4 vCPUs (AMD EPYC), summing to 1.9 min.", "r²SCAN single point, 4 runs (48 atoms): from 78 s (3×3×3 k-mesh, spin-polarised) to 3.6 min (216 k-points) on 16 vCPUs (AMD EPYC), summing to 9.7 min.", "r²SCAN relaxation in a fixed cell, 6 runs (48 atoms, 3×3×3 k-mesh): from 52 s to 78 s (both of those: 5 steps) on 16 vCPUs (AMD EPYC), summing to 6.3 min.", "Together these used 4.4 vCPU-hours.", "Its runs, timed or not, include those on the perfect crystal, but not any shared ones behind its elements' energies and its competing phases."]}}